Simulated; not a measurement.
{"formula": "La2FeNi3As4", "space_group": "P-4m2", "property": "Bader charges", "method": {"name": "r²SCAN, with Bader's analysis of the density", "program": "our DFT code", "known_error": "In our tests on over 100 crystals, our DFT code's and VASP's mean charges of an element differed by 0.01 e in the median, and by about 0.3 e at most, in perchlorates, where our DFT code's match a calculation with all the electrons."}, "notes": ["Sites are numbered by element in the order of the structure's list, and are given only where an element's atoms differ by 0.05 e or more.", "A Bader charge is not an oxidation state: in a salt it's usually smaller, and in an alloy it also counts how the atoms share the space.", "Our own script averages the atoms' charges, and gives any maximum of the density on a bond between two like atoms of a non-metal or metalloid to those atoms.", "Electrons between the atoms, as in an electride, count as an atom's unless the density has a maximum there.", "The remaining notes are on the crystal's structure and ground state.", "r²SCAN puts the magnetic metals Cr, Fe and Co too low in energy beside many of their compounds, so one that has been made can seem unstable, most of all where that element is among its competing phases.", "r²SCAN can give a metal moments that are too large, or that the real one lacks, and can choose the wrong order."], "values": {"mean_charges_e": {"La": 1.55, "Fe": 0.34, "Ni": -0.16, "As": -0.74}, "charges_of_unlike_sites_e": {"As1": -0.52, "As2": -0.51, "As3": -0.97}, "mean_basin_volumes_Å3": {"La": 20.5, "Fe": 13.2, "Ni": 13.3, "As": 19.7}}, "structure": {"cell": {"a": 4.252, "c": 9.567}, "sites": [["La", "2g", 0, 0.5, 0.2543], ["Fe", "1a", 0, 0, 0], ["Ni", "1b", 0.5, 0.5, 0], ["Ni", "2g", 0, 0.5, 0.612], ["As", "1c", 0.5, 0.5, 0.5], ["As", "1d", 0, 0, 0.5], ["As", "2g", 0, 0.5, 0.8692]], "relaxed_in": "r²SCAN", "starting_structure": "a calculated one from the Alexandria database"}, "ground_state": {"method": "r²SCAN", "program": "our DFT code", "energy_above_hull_meV_per_atom": 36, "magnetic_order": "antiferromagnetic"}, "run_times": {"this_property": ["Our DFT code, r²SCAN single point with Bader charges (20 atoms, 256 k-points, spin-polarised): 2.4 min on 16 vCPUs (AMD EPYC)."]}}